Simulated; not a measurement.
{"formula": "Sr2ZnSbP", "space_group": "P2_1/m", "property": "Seebeck coefficient against doping and temperature", "of": {"carriers": "holes"}, "method": {"name": "Boltzmann equation at a constant relaxation time, on HSE06's bands with spin–orbit coupling, as our own script fitted them to its levels and r²SCAN's", "program": "The DFT code and BoltzTraP2 26.3.1", "known_error": "In our tests on 16 doped crystals with gaps under 1 eV in r²SCAN, it missed 66 measured coefficients by 20 μV/K in the median, and nine in ten by under 70. Our checks add no k-points between the lines that a note describes, so a value can occasionally be off by several times what they show, above all where many bands cross near an edge, as in a supercell."}, "notes": ["Each mass is that of one parabolic band with as many holes and the same conductivity or Seebeck coefficient. Those are of the holes alone, and count the undoped crystal's own among them.", "The values without an axis are for grains of all orientations side by side. In so low a symmetry the axes are the conductivity's principal ones, which are found anew at each doping and temperature.", "While one sign of carrier conducts, the coefficient depends on how the relaxation time changes with energy, and not on its length. The second set of values has scattering in proportion to the density of states, which in doped crystals missed measurements by more, nearly always falling short, and sometimes had the wrong sign.", "The highest power factor is sought among the dopings of 10¹⁷ to 10²¹ per cm³ that give the coefficient the carriers' own sign, and leave the Fermi level within 0.5 eV of the gap.", "Doping only moves the Fermi level in the static crystal's bands, which is crude at 10²¹ per cm³. Phonon drag and polarons are left out, and whether the crystal can be so doped or so heated isn't calculated.", "The remaining notes are on the crystal's structure and ground state.", "Without spin–orbit coupling, a narrow gap in r²SCAN+rVV10 of a compound of Sb, Te, Hg or Tl can be too wide as well as too narrow."], "caution": "Some of these results are doubtful; see the notes after them.", "structure": {"cell": {"a": 7.528, "b": 4.423, "c": 9.309, "beta": 106.76}, "sites": [["Sr", "2e", 0.1894, 0.25, 0.3951], ["Sr", "2e", 0.2263, 0.25, 0.9698], ["Zn", "2e", 0.5143, 0.25, 0.7379], ["Sb", "2e", 0.6901, 0.25, 0.3018], ["P", "2e", 0.8259, 0.25, 0.8234]], "relaxed_in": "r²SCAN+rVV10", "starting_structure": "a calculated one from the Alexandria database"}, "values": {"net_doping_per_cm3": [1e+18, 1e+19, 1e+20, 1e+21], "seebeck_coefficient_microvolt_per_K": {"300 K": [356, 173, 53, null], "600 K": [454, 261, 103, null], "900 K": [489, 318, 144, null]}, "seebeck_coefficient_with_scattering_by_density_of_states_microvolt_per_K": {"300 K": [300, 123, 20, null], "600 K": [390, 200, 46, null], "900 K": [439, 249, 76, null]}, "seebeck_coefficient_by_axis_microvolt_per_K": {"best conducting": {"300 K": [356, 173, 53, null], "600 K": [454, 261, 104, null], "900 K": [498, 319, 145, null]}, "second": {"300 K": [359, 176, 56, null], "600 K": [459, 266, 107, null], "900 K": [483, 322, 146, null]}, "third": {"300 K": [351, 168, 48, null], "600 K": [445, 252, 89, null], "900 K": [425, 303, 128, null]}}, "conductivity_over_relaxation_time_1e18_per_ohm_m_s": {"300 K": [0.12, 1.1, 9.2, null], "600 K": [0.1, 1.0, 8.6, null], "900 K": [0.096, 0.89, 7.7, null]}, "conductivity_over_relaxation_time_by_axis_1e18_per_ohm_m_s": {"best conducting": {"300 K": [0.28, 2.7, 22, null], "600 K": [0.25, 2.4, 20, null], "900 K": [0.22, 2.1, 18, null]}, "second": {"300 K": [0.045, 0.44, 3.8, null], "600 K": [0.041, 0.4, 3.5, null], "900 K": [0.039, 0.36, 3.1, null]}, "third": {"300 K": [0.034, 0.32, 2.4, null], "600 K": [0.028, 0.27, 2.1, null], "900 K": [0.025, 0.23, 1.8, null]}}, "undoped_seebeck_coefficient_microvolt_per_K": {"600 K": 378, "900 K": 265}, "undoped_seebeck_coefficient_with_scattering_by_density_of_states_microvolt_per_K": {"600 K": 789, "900 K": 531}, "undoped_seebeck_coefficient_by_axis_microvolt_per_K": {"best conducting": {"600 K": 569, "900 K": 382}, "second": {"600 K": -194, "900 K": -61}, "third": {"600 K": null, "900 K": 45}}, "undoped_conductivity_over_relaxation_time_1e18_per_ohm_m_s": {"600 K": 0.00065, "900 K": 0.026}, "undoped_conductivity_over_relaxation_time_by_axis_1e18_per_ohm_m_s": {"best conducting": {"600 K": 0.0013, "900 K": 0.055}, "second": {"600 K": 0.00033, "900 K": 0.013}, "third": {"600 K": 0.00027, "900 K": 0.01}}, "undoped_carriers_of_each_sign_per_cm3": {"600 K": 4500000000000000.0, "900 K": 2.1e+17}, "fermi_level_below_the_valence_band_top_eV": {"300 K": [-0.04, 0.03, 0.19, null], "600 K": [-0.14, -0.01, 0.17, null], "900 K": [-0.27, -0.09, 0.14, null]}, "conductivity_mass_in_electron_masses": {"300 K": [0.24, 0.25, 0.3, null], "600 K": [0.27, 0.27, 0.33, null], "900 K": [0.31, 0.32, 0.37, null]}, "seebeck_mass_in_electron_masses": {"300 K": [0.34, 0.35, 0.39, null], "600 K": [0.37, 0.37, 0.4, null], "900 K": [0.39, 0.39, 0.41, null]}, "highest_power_factor_over_relaxation_time_1e10_W_per_m_K2_s": {"300 K": 3.6, "600 K": 9.6, "900 K": 16}, "doping_at_that_power_factor_per_cm3": {"300 K": 2e+19, "600 K": 5e+19, "900 K": 9e+19}, "seebeck_coefficient_at_that_power_factor_microvolt_per_K": {"300 K": 130, "600 K": 141, "900 K": 151}, "gap_of_these_bands_eV": 0.97}, "ground_state": {"method": "r²SCAN+rVV10", "program": "dft", "energy_above_hull_meV_per_atom": 9, "magnetic_order": "none"}, "notes_on_the_results": {"notes": ["The bands are r²SCAN's, corrected by a fit to HSE06's own levels at 44 k-points. Near the edges the fit misses a point that is left out of it by about 4 meV, on average.", "The bands have a gap of 0.97 eV, against a gap of 0.68 eV in r²SCAN with spin–orbit coupling. HSE06 was made self-consistent on a thin k-mesh, which can widen a narrow gap by about 0.05 eV.", "Within 0.3 eV of their top, the valence bands have maxima at Γ (one valley).", "The sums count the calculated bands' states within 1.2 eV of the band edges, with BoltzTraP2's limit on the Fermi function's argument (fd._FD_XMAX) set to 60. For the second set, our script finds the mean squared velocity at each energy in bins of 0.005 meV, on up to eight randomly shifted k-meshes.", "BoltzTraP2 interpolated the bands from 2,112 k-points that symmetry leaves distinct, and misses further points near the edges by about 1 meV. The crystal's lattice planes lie up to 8.9 Å apart, so each k-point near a band edge was put on a line of 16 across the zone, at right angles to those planes. As a check, the sums were repeated with lines of half as many, and with a Fourier series that is smoother from one line to the next, each time with other random shifts. That changes the given tables of Seebeck coefficients and conductivities by 5% or less, with a coefficient's size taken as at least 86 μV/K and at most 500. Any that it changes by over 5%, or doesn't give, is null, as is an axis's coefficient wherever its conductivity is. So is any mass or power factor that rests on one, or itself changes by over 10%, or whose best doping isn't settled.", "The undoped crystal's own electrons and holes change the coefficient by 10 μV/K or more up to 10¹⁸ per cm³ at 900 K, and the second set's often at heavier doping and lower temperature too. Those values hang on the gap, and on giving electrons and holes the same relaxation time.", "The undoped values hang on the gap, and the coefficient above all on the assumption that electrons and holes have the same relaxation time. At 600 K they hold only for a perfect crystal, since a real one's defects can outnumber so few carriers. At 300 K so few carriers cross the gap that they aren't given.", "A Seebeck coefficient is also null where the Fermi level would lie over 0.5 eV beyond the gap, which wasn't calculated."]}, "run_times": {"this_property": ["r²SCAN single point, 2 runs (10 atoms): 16 s (36 k-points) and 20 s (140 k-points) on 4 vCPUs (AMD EPYC).", "r²SCAN single point with band energies (10 atoms, 72 k-points, bands at 134 k-points): 14 s on 16 vCPUs (AMD EPYC).", "r²SCAN single point with band energies, 2 runs (10 atoms, 72 k-points): 12 s (bands at 16 k-points) and 14 s (bands at 15 k-points) on 4 vCPUs (AMD EPYC).", "r²SCAN+SOC single point with band energies, 8 runs (10 atoms, 72 k-points): from 8 s (bands at 6 k-points) to 71 s (bands at 71 k-points) on 16 vCPUs, summing to 4.3 min.", "Gaussian-process model of a hybrid's correction to the bands, 3 runs: 1 s each on 4 vCPUs (Intel Xeon), summing to 3 s.", "HSE06+SOC single point with band energies, 2 runs (10 atoms, 12 k-points, light settings): 51 s (bands at 17 k-points) and 2.6 min (bands at 21 k-points) on 16 vCPUs.", "r²SCAN+SOC single point with band energies, 13 runs (10 atoms, 72 k-points): from 46 s (bands at 137 k-points) to 3.5 min (bands at 136 k-points) on 16 vCPUs (Intel Xeon), summing to 26 min.", "BoltzTraP2, band interpolation and Boltzmann transport (10 atoms, 8 bands, 2,112 irreducible k-points): 2.1 min on 16 vCPUs (AMD EPYC).", "BoltzTraP2, band interpolation and Boltzmann transport, 2 runs (10 atoms, 8 bands): 77 s (1,124 irreducible k-points) and 79 s (2,112 irreducible k-points) on 4 vCPUs (AMD EPYC).", "BoltzTraP2, band interpolation and search for valleys (10 atoms, 8 bands, 341 irreducible k-points): 18 s on 4 vCPUs (AMD EPYC).", "Together these used 9.8 vCPU-hours."]}}